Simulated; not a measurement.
{"series": "Ir(acac)2* + O* → Ir(CH3C(O)CC(CH3)O)(acac)* + OH* (acac is acetylacetonate, C5H7O2), on the clean faces of conductors", "what_changes": "the face", "about": "These values are gathered from the members' own records, and the series may have further members that aren't given here. A pair of members is compared in the methods that have both. The methods disagree on it if two put it in opposite orders, each by more than any stated margin, and it's otherwise too close to tell if one is within that margin. Signs are counted likewise. A percentage is null where the mean size is within the margin. Agreement between methods doesn't show that they're right.", "quantities": [{"quantity": "the reaction's energy, in eV", "methods_and_checks": ["Plane-wave PAW DFT. rev-vdW-DF2 made the structures and vibrations, from starts that learned potentials proposed, and r²SCAN+rVV10, optB88-vdW and RPBE are single points on those structures. optB88-vdW is close kin to rev-vdW-DF2, so their agreement shows little, and RPBE has no dispersion, so it binds large fragments too weakly. A star marks what is adsorbed. Each fragment is alone in its cell on a clean face, where a film that grows is crowded and rough. Energies are electronic, with no zero-point energy unless they say so. Against 9 binding energies of H, O and small molecules on Ru, Rh and Ir, derived from measurements, the mean absolute error was 0.33 eV (29% of the mean size) in rev-vdW-DF2, 0.49 (43%) in r²SCAN+rVV10, 0.33 (29%) in optB88-vdW and 0.29 (25%) in RPBE. In rev-vdW-DF2, all of them were too strong. RPBE's error is mostly that of NH₃ and two alkanes, which it binds too weakly or not at all. In rev-vdW-DF2, 7 differences between them of over 0.2 eV (0.61 on average) were 25% off, and 100% had the right sign. So rev-vdW-DF2 missed our pass mark (0.2 eV and 25%, with differences under 50% off and 85% right in sign). Trends between faces are barely tested. No measured case had a halogen, a precursor or a large ligand, or was on Mo or a compound. In all 26 whole reactions that were checked against tabulated enthalpies (of metal halides, carbonyls and RuO₄), all four methods put the way from the gaseous precursor to the film too far uphill, by a mean 1.6 to 1.9 eV a molecule (47% to 57% of the mean size). Their spread doesn't show this error, and how it's shared among the steps is unknown."], "members": [{"member": "Ir(111)", "rev-vdW-DF2": -0.54, "r²SCAN+rVV10": -0.54, "optB88-vdW": -0.29, "RPBE": -0.36}, {"member": "Ir(211)", "rev-vdW-DF2": -0.28, "r²SCAN+rVV10": -0.31, "optB88-vdW": -0.29, "RPBE": -0.42}], "agreement": {"margin": 0.05, "all methods but RPBE": {"on_each_member's_sign": {"agree": 2, "disagree": 0}, "on_each_pair's_order": {"agree": 0, "disagree": 0, "too_close_to_tell": 1}}, "all methods": {"on_each_member's_sign": {"agree": 2, "disagree": 0}, "on_each_pair's_order": {"agree": 0, "disagree": 1}}, "r²SCAN+rVV10 against rev-vdW-DF2": {"on_each_member's_sign": {"agree": 2, "disagree": 0}, "on_each_pair's_order": {"agree": 1, "disagree": 0}, "mean_difference": -0.015, "mean_absolute_difference_as_percent_of_the_mean_size": 3.7, "mean_absolute_difference_in_changes_between_members_as_percent_of_their_mean_size": 11.5}, "optB88-vdW against rev-vdW-DF2": {"on_each_member's_sign": {"agree": 2, "disagree": 0}, "on_each_pair's_order": {"agree": 0, "disagree": 0, "too_close_to_tell": 1}, "mean_difference": 0.12, "mean_absolute_difference_as_percent_of_the_mean_size": 31.7, "mean_absolute_difference_in_changes_between_members_as_percent_of_their_mean_size": 100.0}, "RPBE against rev-vdW-DF2": {"on_each_member's_sign": {"agree": 2, "disagree": 0}, "on_each_pair's_order": {"agree": 0, "disagree": 1}, "mean_difference": 0.02, "mean_absolute_difference_as_percent_of_the_mean_size": 39.0, "mean_absolute_difference_in_changes_between_members_as_percent_of_their_mean_size": 123.1}}}, {"quantity": "the barrier, as the rise from the reactants to the highest of them, the top and the products, in eV", "methods_and_checks": ["Plane-wave PAW DFT. rev-vdW-DF2 made the structures and vibrations, from starts that learned potentials proposed, and r²SCAN+rVV10, optB88-vdW and RPBE are single points on those structures. optB88-vdW is close kin to rev-vdW-DF2, so their agreement shows little, and RPBE has no dispersion, so it binds large fragments too weakly. A star marks what is adsorbed. Each fragment is alone in its cell on a clean face, where a film that grows is crowded and rough. Energies are electronic, with no zero-point energy unless they say so. Against 15 barriers of small molecules on Ru, Rh, Ir and NiAl, derived from measurements (three are those of functionals that match molecular beams, one of them RPBE), the mean absolute error was 0.41 eV (46% of the mean size) in rev-vdW-DF2, 0.50 (55%) in r²SCAN+rVV10, 0.35 (39%) in optB88-vdW and 0.16 (18%) in RPBE. On average rev-vdW-DF2 put the 7 from the gas 0.56 eV (77%) too low, the 5 splittings on the surface 0.29 eV (31%) too low and the 3 recombinations 0.28 eV (22%) too high. In rev-vdW-DF2, 29 differences between them of over 0.2 eV (0.87 on average) were 58% off, and 86% had the right sign. So rev-vdW-DF2 missed our pass mark (0.2 eV and 25%, with differences under 50% off and 85% right in sign). RPBE met it. Trends between faces are barely tested. No measured case had a halogen, a precursor or a large ligand, or was on Mo or a silicide. In all 26 whole reactions that were checked against tabulated enthalpies (of metal halides, carbonyls and RuO₄), all four methods put the way from the gaseous precursor to the film too far uphill, by a mean 1.6 to 1.9 eV a molecule (47% to 57% of the mean size). Their spread doesn't show this error, and how it's shared among the steps is unknown."], "members": [{"member": "Ir(111)", "rev-vdW-DF2": 1.44, "r²SCAN+rVV10": 1.5, "optB88-vdW": 1.64, "RPBE": 1.84}, {"member": "Ir(211)", "rev-vdW-DF2": 2.31, "r²SCAN+rVV10": 2.55, "optB88-vdW": 2.11, "RPBE": 2.13}], "agreement": {"margin": 0.05, "all methods but RPBE": {"on_each_member's_sign": {"agree": 2, "disagree": 0}, "on_each_pair's_order": {"agree": 1, "disagree": 0}}, "all methods": {"on_each_member's_sign": {"agree": 2, "disagree": 0}, "on_each_pair's_order": {"agree": 1, "disagree": 0}}, "r²SCAN+rVV10 against rev-vdW-DF2": {"on_each_member's_sign": {"agree": 2, "disagree": 0}, "on_each_pair's_order": {"agree": 1, "disagree": 0}, "mean_difference": 0.15, "mean_absolute_difference_as_percent_of_the_mean_size": 8.0, "mean_absolute_difference_in_changes_between_members_as_percent_of_their_mean_size": 20.7}, "optB88-vdW against rev-vdW-DF2": {"on_each_member's_sign": {"agree": 2, "disagree": 0}, "on_each_pair's_order": {"agree": 1, "disagree": 0}, "mean_difference": 0.0, "mean_absolute_difference_as_percent_of_the_mean_size": 10.7, "mean_absolute_difference_in_changes_between_members_as_percent_of_their_mean_size": 46.0}, "RPBE against rev-vdW-DF2": {"on_each_member's_sign": {"agree": 2, "disagree": 0}, "on_each_pair's_order": {"agree": 1, "disagree": 0}, "mean_difference": 0.11, "mean_absolute_difference_as_percent_of_the_mean_size": 15.5, "mean_absolute_difference_in_changes_between_members_as_percent_of_their_mean_size": 66.7}}}]}